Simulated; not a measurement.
{"material": "amorphous Ba₀.₆Ti₀.₄O₁.₂N₀.₁₃ on GaN", "family": "amorphous insulators on GaN and silicon carbide", "design": {"channel": "GaN", "host": "Ba", "guest": "Ti", "share": 0.4, "nitrogen": 0.1}, "what": "one periodic stack of amorphous Ba₀.₆Ti₀.₄O₁.₂N₀.₁₃ and GaN(0001), with two interfaces", "formula": "Ba26Ga120Ti17H18N126O60", "method": "Quenched from the melt with the learned potential PET-MAD, and partly relaxed in r²SCAN with the channel's inner planes held. The barriers use this stack's line-up, HSE06 edges for the channel, and dielectric-dependent PBE0 edges for the vibrating glass. The channel is two mirrored halves, whose backs are capped with hydrogen and face each other across a gap.", "check_against_measurements": {"summary": "Barriers for holes were compared with 18 photoemission values from three groups, mostly of simple oxides on GaN. A change of insulator within one group's values was 0.63 eV off, against 1.03 eV for predicting no change, but among the metal oxides alone it was hardly better than predicting no change. Barriers for electrons failed the same check (1.6 eV off, no better than no change), and oxynitrides, the interface's own dipole and the other properties are unchecked.", "properties": {"barrier for holes": {"bar": "missed, with an error in a change of 0.63 eV, where 0.5 was allowed and predicting no change gives 1.03", "least_change_taken_as_resolved": "0.65 eV"}}, "failed": {"barrier for electrons": "an error in a change of 1.63 eV, against a bar of 0.50 and 1.60 for predicting no change"}}, "known_limit": "Against 12 measured cases on GaN and SiC, ten of this method's conduction edges were within about 0.8 eV, as often high as low. MgO's was about 3 eV too low, and that of an oxide of Al and Ti 1.5 eV too high. So a change in the barrier for electrons between insulators was no better than predicting none.", "caveats": ["By our own rule, a cell is partly crystallised if its cations' strongest Bragg peak is over half a perfect crystal's. Glassy ones have 0.15 to 0.4 of it, and some lie between.", "The hybrid's gaps of these glasses can miss those of real films by about 2 eV either way. Silica's is 9.9 eV against a measured 8.9 (Afanas'ev and Stesmans, 2000), and MgO's barriers on GaN are 2.3 eV for holes and 0.1 for electrons, against a measured 1.2 and 2.8 (Supardan and colleagues, 2019)."], "quench_ps": 13.8, "partly_crystallised": false, "strongest_bragg_peak_of_the_cations": 0.262, "barriers_ev": {"electrons": 2.059, "holes": -0.33}, "r2scan_gap_at_one_k_point_ev": 0.769, "largest_force_left_ev_angstrom": 0.607, "structure_from_learned_potential": {"lattice_angstrom": [[9.567, 5.524, 0.0], [-9.567, 5.524, 0.0], [0.0, 0.0, 50.809]], "sites_fractional": [["Ga", 0.0036, 0.5098, 0.5512], ["Ga", 0.1678, 0.8394, 0.5503], ["Ga", 0.9998, 0.0076, 0.553], ["Ga", 0.172, 0.3399, 0.551], ["Ga", 0.3333, 0.6698, 0.5508], ["Ga", 0.3332, 0.169, 0.5501], ["Ga", 0.5014, 0.5011, 0.5529], ["Ga", 0.6657, 0.8343, 0.5534], ["Ga", 0.5021, 0.0033, 0.5533], ["Ga", 0.6692, 0.3388, 0.5495], ["Ga", 0.8337, 0.6733, 0.5547], ["Ga", 0.8398, 0.1789, 0.5541], ["N", 0.1691, 0.6731, 0.5388], ["N", 0.3379, 0.0041, 0.539], ["N", 0.1667, 0.1704, 0.5395], ["N", 0.3369, 0.5042, 0.5389], ["N", 0.5018, 0.839, 0.5399], ["N", 0.5004, 0.3371, 0.5387], ["N", 0.6673, 0.6695, 0.5401], ["N", 0.8316, 0.0063, 0.5415], ["N", 0.6703, 0.1694, 0.5402], ["N", 0.8359, 0.5077, 0.5398], ["N", 0.9993, 0.8403, 0.5394], ["N", 0.0036, 0.3406, 0.5395], ["Ga", 0.1671, 0.6673, 0.5005], ["Ga", 0.3345, 0.0002, 0.5007], ["Ga", 0.166, 0.1665, 0.5009], ["Ga", 0.3343, 0.5005, 0.5008], ["Ga", 0.5008, 0.8345, 0.5013], ["Ga", 0.4999, 0.3345, 0.5005], ["Ga", 0.6671, 0.667, 0.5017], ["Ga", 0.8329, 0.0007, 0.5019], ["Ga", 0.6673, 0.1661, 0.5013], ["Ga", 0.8342, 0.5022, 0.5011], ["Ga", 0.999, 0.8338, 0.5013], ["Ga", 1.0, 0.3338, 0.5011], ["N", 0.0, 0.5, 0.4885], ["N", 0.1667, 0.8333, 0.4885], ["N", 0.0, 0.0, 0.4885], ["N", 0.1667, 0.3333, 0.4885], ["N", 0.3333, 0.6667, 0.4885], ["N", 0.3333, 0.1667, 0.4885], ["N", 0.5, 0.5, 0.4885], ["N", 0.6667, 0.8333, 0.4885], ["N", 0.5, 0.0, 0.4885], ["N", 0.6667, 0.3333, 0.4885], ["N", 0.8333, 0.6667, 0.4885], ["N", 0.8333, 0.1667, 0.4885], ["Ga", 0.0, 0.5, 0.45], ["Ga", 0.1667, 0.8333, 0.45], ["Ga", 0.0, 0.0, 0.45], ["Ga", 0.1667, 0.3333, 0.45], ["Ga", 0.3333, 0.6667, 0.45], ["Ga", 0.3333, 0.1667, 0.45], ["Ga", 0.5, 0.5, 0.45], ["Ga", 0.6667, 0.8333, 0.45], ["Ga", 0.5, 0.0, 0.45], ["Ga", 0.6667, 0.3333, 0.45], ["Ga", 0.8333, 0.6667, 0.45], ["Ga", 0.8333, 0.1667, 0.45], ["N", 0.1667, 0.6667, 0.4374], ["N", 0.3333, 1.0, 0.4374], ["N", 0.1667, 0.1667, 0.4374], ["N", 0.3333, 0.5, 0.4374], ["N", 0.5, 0.8333, 0.4374], ["N", 0.5, 0.3333, 0.4374], ["N", 0.6667, 0.6667, 0.4374], ["N", 0.8333, 1.0, 0.4374], ["N", 0.6667, 0.1667, 0.4374], ["N", 0.8333, 0.5, 0.4374], ["N", 0.0, 0.8333, 0.4374], ["N", 1.0, 0.3333, 0.4374], ["Ga", 0.1667, 0.6667, 0.3989], ["Ga", 0.3333, 1.0, 0.3989], ["Ga", 0.1667, 0.1667, 0.3989], ["Ga", 0.3333, 0.5, 0.3989], ["Ga", 0.5, 0.8333, 0.3989], ["Ga", 0.5, 0.3333, 0.3989], ["Ga", 0.6667, 0.6667, 0.3989], ["Ga", 0.8333, 1.0, 0.3989], ["Ga", 0.6667, 0.1667, 0.3989], ["Ga", 0.8333, 0.5, 0.3989], ["Ga", 0.0, 0.8333, 0.3989], ["Ga", 1.0, 0.3333, 0.3989], ["N", 0.0, 0.5, 0.3863], ["N", 0.1667, 0.8333, 0.3863], ["N", 0.0, 0.0, 0.3863], ["N", 0.1667, 0.3333, 0.3863], ["N", 0.3333, 0.6667, 0.3863], ["N", 0.3333, 0.1667, 0.3863], ["N", 0.5, 0.5, 0.3863], ["N", 0.6667, 0.8333, 0.3863], ["N", 0.5, 0.0, 0.3863], ["N", 0.6667, 0.3333, 0.3863], ["N", 0.8333, 0.6667, 0.3863], ["N", 0.8333, 0.1667, 0.3863], ["Ga", 0.0, 0.5, 0.3477], ["Ga", 0.1667, 0.8333, 0.3477], ["Ga", 0.0, 0.0, 0.3477], ["Ga", 0.1667, 0.3333, 0.3477], ["Ga", 0.3333, 0.6667, 0.3477], ["Ga", 0.3333, 0.1667, 0.3477], ["Ga", 0.5, 0.5, 0.3477], ["Ga", 0.6667, 0.8333, 0.3477], ["Ga", 0.5, 0.0, 0.3477], ["Ga", 0.6667, 0.3333, 0.3477], ["Ga", 0.8333, 0.6667, 0.3477], ["Ga", 0.8333, 0.1667, 0.3477], ["N", 0.1667, 0.6667, 0.3352], ["N", 0.3333, 1.0, 0.3352], ["N", 0.1667, 0.1667, 0.3352], ["N", 0.3333, 0.5, 0.3352], ["N", 0.5, 0.8333, 0.3352], ["N", 0.5, 0.3333, 0.3352], ["N", 0.6667, 0.6667, 0.3352], ["N", 0.8333, 1.0, 0.3352], ["N", 0.6667, 0.1667, 0.3352], ["N", 0.8333, 0.5, 0.3352], ["N", 0.0, 0.8333, 0.3352], ["N", 1.0, 0.3333, 0.3352], ["H", 0.3333, 1.0, 0.3151], ["H", 0.1667, 0.1667, 0.3151], ["H", 0.3333, 0.5, 0.3151], ["H", 0.5, 0.8333, 0.3151], ["H", 0.6667, 0.6667, 0.3151], ["H", 0.6667, 0.1667, 0.3151], ["H", 0.8333, 0.5, 0.3151], ["H", 0.0, 0.8333, 0.3151], ["H", 1.0, 0.3333, 0.3151], ["Ga", 0.0031, 0.4963, 0.0067], ["Ga", 0.1645, 0.8291, 0.9995], ["Ga", 0.0044, 0.001, 0.9981], ["Ga", 0.1634, 0.3293, 0.9971], ["Ga", 0.3363, 0.6651, 0.9962], ["Ga", 0.3332, 0.1646, 0.9997], ["Ga", 0.4974, 0.5002, 0.0001], ["Ga", 0.672, 0.8347, 0.0006], ["Ga", 0.4982, 0.9969, 0.0076], ["Ga", 0.6654, 0.3333, 0.0102], ["Ga", 0.8346, 0.6673, 0.999], ["Ga", 0.8242, 0.1633, 0.998], ["N", 0.1693, 0.6653, 0.012], ["N", 0.3305, 0.9963, 0.0133], ["N", 0.1691, 0.1672, 0.0122], ["N", 0.3297, 0.4979, 0.0117], ["N", 0.502, 0.8316, 0.0125], ["N", 0.4975, 0.3327, 0.0131], ["N", 0.6673, 0.6644, 0.013], ["N", 0.8382, 0.0037, 0.0117], ["N", 0.6627, 0.1651, 0.0153], ["N", 0.8359, 0.5003, 0.0129], ["N", 0.9992, 0.8313, 0.0122], ["N", 0.9939, 0.3258, 0.0125], ["Ga", 0.1699, 0.669, 0.0513], ["Ga", 0.3312, 0.9999, 0.0521], ["Ga", 0.166, 0.1668, 0.0505], ["Ga", 0.3318, 0.4994, 0.0501], ["Ga", 0.5001, 0.8302, 0.0517], ["Ga", 0.4959, 0.3333, 0.0523], ["Ga", 0.6667, 0.6662, 0.0511], ["Ga", 0.835, 0.0005, 0.0504], ["Ga", 0.668, 0.1651, 0.0537], ["Ga", 0.8356, 0.5035, 0.053], ["Ga", 0.9998, 0.8341, 0.0507], ["Ga", 0.9999, 0.3301, 0.0514], ["N", 0.0, 0.5, 0.0637], ["N", 0.1667, 0.8333, 0.0637], ["N", 0.0, 0.0, 0.0637], ["N", 0.1667, 0.3333, 0.0637], ["N", 0.3333, 0.6667, 0.0637], ["N", 0.3333, 0.1667, 0.0637], ["N", 0.5, 0.5, 0.0637], ["N", 0.6667, 0.8333, 0.0637], ["N", 0.5, 0.0, 0.0637], ["N", 0.6667, 0.3333, 0.0637], ["N", 0.8333, 0.6667, 0.0637], ["N", 0.8333, 0.1667, 0.0637], ["Ga", 0.0, 0.5, 0.1022], ["Ga", 0.1667, 0.8333, 0.1022], ["Ga", 0.0, 0.0, 0.1022], ["Ga", 0.1667, 0.3333, 0.1022], ["Ga", 0.3333, 0.6667, 0.1022], ["Ga", 0.3333, 0.1667, 0.1022], ["Ga", 0.5, 0.5, 0.1022], ["Ga", 0.6667, 0.8333, 0.1022], ["Ga", 0.5, 0.0, 0.1022], ["Ga", 0.6667, 0.3333, 0.1022], ["Ga", 0.8333, 0.6667, 0.1022], ["Ga", 0.8333, 0.1667, 0.1022], ["N", 0.1667, 0.6667, 0.1148], ["N", 0.3333, 1.0, 0.1148], ["N", 0.1667, 0.1667, 0.1148], ["N", 0.3333, 0.5, 0.1148], ["N", 0.5, 0.8333, 0.1148], ["N", 0.5, 0.3333, 0.1148], ["N", 0.6667, 0.6667, 0.1148], ["N", 0.8333, 1.0, 0.1148], ["N", 0.6667, 0.1667, 0.1148], ["N", 0.8333, 0.5, 0.1148], ["N", 0.0, 0.8333, 0.1148], ["N", 1.0, 0.3333, 0.1148], ["Ga", 0.1667, 0.6667, 0.1533], ["Ga", 0.3333, 1.0, 0.1533], ["Ga", 0.1667, 0.1667, 0.1533], ["Ga", 0.3333, 0.5, 0.1533], ["Ga", 0.5, 0.8333, 0.1533], ["Ga", 0.5, 0.3333, 0.1533], ["Ga", 0.6667, 0.6667, 0.1533], ["Ga", 0.8333, 1.0, 0.1533], ["Ga", 0.6667, 0.1667, 0.1533], ["Ga", 0.8333, 0.5, 0.1533], ["Ga", 0.0, 0.8333, 0.1533], ["Ga", 1.0, 0.3333, 0.1533], ["N", 0.0, 0.5, 0.1659], ["N", 0.1667, 0.8333, 0.1659], ["N", 0.0, 0.0, 0.1659], ["N", 0.1667, 0.3333, 0.1659], ["N", 0.3333, 0.6667, 0.1659], ["N", 0.3333, 0.1667, 0.1659], ["N", 0.5, 0.5, 0.1659], ["N", 0.6667, 0.8333, 0.1659], ["N", 0.5, 0.0, 0.1659], ["N", 0.6667, 0.3333, 0.1659], ["N", 0.8333, 0.6667, 0.1659], ["N", 0.8333, 0.1667, 0.1659], ["Ga", 0.0, 0.5, 0.2045], ["Ga", 0.1667, 0.8333, 0.2045], ["Ga", 0.0, 0.0, 0.2045], ["Ga", 0.1667, 0.3333, 0.2045], ["Ga", 0.3333, 0.6667, 0.2045], ["Ga", 0.3333, 0.1667, 0.2045], ["Ga", 0.5, 0.5, 0.2045], ["Ga", 0.6667, 0.8333, 0.2045], ["Ga", 0.5, 0.0, 0.2045], ["Ga", 0.6667, 0.3333, 0.2045], ["Ga", 0.8333, 0.6667, 0.2045], ["Ga", 0.8333, 0.1667, 0.2045], ["N", 0.1667, 0.6667, 0.2171], ["N", 0.3333, 1.0, 0.2171], ["N", 0.1667, 0.1667, 0.2171], ["N", 0.3333, 0.5, 0.2171], ["N", 0.5, 0.8333, 0.2171], ["N", 0.5, 0.3333, 0.2171], ["N", 0.6667, 0.6667, 0.2171], ["N", 0.8333, 1.0, 0.2171], ["N", 0.6667, 0.1667, 0.2171], ["N", 0.8333, 0.5, 0.2171], ["N", 0.0, 0.8333, 0.2171], ["N", 1.0, 0.3333, 0.2171], ["H", 0.3333, 1.0, 0.2371], ["H", 0.1667, 0.1667, 0.2371], ["H", 0.3333, 0.5, 0.2371], ["H", 0.5, 0.8333, 0.2371], ["H", 0.6667, 0.6667, 0.2371], ["H", 0.6667, 0.1667, 0.2371], ["H", 0.8333, 0.5, 0.2371], ["H", 0.0, 0.8333, 0.2371], ["H", 1.0, 0.3333, 0.2371], ["O", 0.9026, 0.0213, 0.7272], ["Ti", 0.5464, 0.1587, 0.6617], ["Ti", 0.3038, 0.8336, 0.8159], ["Ba", 0.2935, 0.4918, 0.9288], ["Ba", 0.5995, 0.5497, 0.6662], ["Ba", 0.037, 0.2644, 0.8538], ["O", 0.1717, 0.8385, 0.9637], ["Ba", 0.2907, 0.8843, 0.6983], ["O", 0.9715, 0.3613, 0.908], ["O", 0.3515, 0.5106, 0.8745], ["O", 0.3173, 0.4025, 0.6714], ["Ba", 0.2438, 0.0689, 0.7829], ["Ti", 0.7387, 0.9491, 0.8622], ["O", 0.7776, 0.0719, 0.8352], ["O", 0.3837, 0.0147, 0.8276], ["O", 0.8, 0.8066, 0.6723], ["O", 0.2994, 0.8206, 0.7812], ["N", 0.4454, 0.6506, 0.6378], ["O", 0.4904, 0.5027, 0.5895], ["O", 0.0385, 0.0051, 0.9623], ["Ba", 0.1395, 0.2, 0.707], ["O", 0.3519, 0.1458, 0.964], ["O", 0.8563, 0.4983, 0.8131], ["O", 0.4351, 0.9727, 0.6582], ["O", 0.267, 0.2564, 0.7509], ["N", 0.2111, 0.6091, 0.6803], ["O", 0.3477, 0.172, 0.5867], ["O", 0.1256, 0.1794, 0.8133], ["O", 0.738, 0.1906, 0.7381], ["O", 0.5039, 0.0248, 0.5911], ["Ba", 0.7646, 0.0163, 0.6228], ["N", 0.8515, 0.6953, 0.5914], ["O", 0.6366, 0.8165, 0.5899], ["Ba", 0.5408, 0.8745, 0.9285], ["O", 0.3541, 0.6852, 0.9615], ["O", 0.0216, 0.5183, 0.588], ["Ba", 0.0071, 0.6506, 0.7775], ["O", 0.0012, 0.0797, 0.6571], ["N", 0.6498, 0.1655, 0.9068], ["O", 0.5136, 0.5023, 0.964], ["Ti", 0.3032, 0.6353, 0.8656], ["O", 0.8178, 0.6412, 0.9632], ["O", 0.6528, 0.0073, 0.7813], ["Ba", 0.2784, 0.7938, 0.6227], ["Ti", 0.9813, 0.9118, 0.6646], ["Ti", 0.2785, 0.5263, 0.6561], ["O", 0.2045, 0.9751, 0.9148], ["O", 0.8283, 0.3563, 0.8578], ["Ti", 0.0081, 0.8528, 0.6], ["O", 0.7684, 0.459, 0.91], ["Ti", 0.5758, 0.0468, 0.7541], ["O", 0.9651, 0.8661, 0.781], ["O", 0.5762, 0.8924, 0.8794], ["O", 0.0824, 0.9305, 0.6941], ["O", 0.9628, 0.3439, 0.7011], ["Ba", 0.8534, 0.7711, 0.7249], ["O", 0.7197, 0.1906, 0.6556], ["O", 0.0528, 0.8597, 0.6356], ["Ba", 0.9252, 0.1376, 0.9319], ["O", 0.8464, 0.4961, 0.7374], ["Ti", 0.8955, 0.3654, 0.7339], ["Ba", 0.0389, 0.6646, 0.9129], ["O", 0.1628, 0.8527, 0.5863], ["Ba", 0.9943, 0.8883, 0.8359], ["Ba", 0.6792, 0.2189, 0.8157], ["Ti", 0.0423, 0.3797, 0.6025], ["Ba", 0.5431, 0.3578, 0.7356], ["Ba", 0.2365, 0.4084, 0.785], ["O", 0.754, 0.1498, 0.9656], ["O", 0.2925, 0.7188, 0.8962], ["Ba", 0.223, 0.2189, 0.6254], ["O", 0.5034, 0.9149, 0.7277], ["O", 0.4987, 0.1447, 0.7665], ["Ba", 0.6608, 0.5736, 0.8748], ["O", 0.7343, 0.7943, 0.8468], ["O", 0.0023, 0.0126, 0.5902], ["Ti", 0.1916, 0.9974, 0.9484], ["O", 0.1334, 0.3213, 0.9626], ["O", 0.6269, 0.6722, 0.9184], ["N", 0.085, 0.4232, 0.6388], ["O", 0.3856, 0.7437, 0.8341], ["Ba", 0.5932, 0.7752, 0.8032], ["O", 0.5007, 0.2473, 0.6343], ["O", 0.4702, 0.59, 0.7717], ["Ti", 0.9615, 0.5555, 0.8439], ["Ba", 0.7483, 0.0462, 0.6962], ["Ti", 0.482, 0.6523, 0.6021], ["Ba", 0.4159, 0.9997, 0.8786], ["Ti", 0.0221, 0.4748, 0.6728], ["O", 0.5054, 0.2012, 0.6933], ["Ba", 0.8221, 0.4933, 0.62], ["O", 0.3385, 0.6662, 0.587], ["O", 0.5988, 0.5923, 0.7127], ["O", 0.1192, 0.7421, 0.8245], ["Ti", 0.5027, 0.1853, 0.6004], ["Ti", 0.6688, 0.66, 0.9508], ["O", 0.1714, 0.3465, 0.5878], ["Ba", 0.6256, 0.2869, 0.9457], ["O", 0.8961, 0.038, 0.8822], ["O", 0.1218, 0.5318, 0.8544], ["N", 0.9276, 0.6603, 0.866], ["O", 0.6534, 0.3269, 0.5859], ["Ba", 0.9209, 0.0795, 0.7746], ["O", 0.0191, 0.3936, 0.7593], ["O", 0.8749, 0.2219, 0.5912], ["Ba", 0.4173, 0.6398, 0.7277], ["O", 0.9158, 0.5488, 0.6676], ["O", 0.6844, 0.8213, 0.9649], ["Ti", 0.8031, 0.3287, 0.894]]}, "structure_after_r2scan": {"lattice_angstrom": [[9.567, 5.524, 0.0], [-9.567, 5.524, 0.0], [0.0, 0.0, 50.809]], "sites_fractional": [["Ga", 0.0025, 0.5068, 0.5521], ["Ga", 0.168, 0.8374, 0.5509], ["Ga", 0.0004, 0.0043, 0.5533], ["Ga", 0.1715, 0.3377, 0.5517], ["Ga", 0.3334, 0.6678, 0.551], ["Ga", 0.3349, 0.1678, 0.5508], ["Ga", 0.5009, 0.4999, 0.5526], ["Ga", 0.6643, 0.831, 0.554], ["Ga", 0.5018, 0.001, 0.5535], ["Ga", 0.6696, 0.3368, 0.5504], ["Ga", 0.833, 0.6707, 0.5533], ["Ga", 0.8379, 0.1743, 0.5541], ["N", 0.168, 0.6702, 0.5392], ["N", 0.3376, 0.0023, 0.5392], ["N", 0.1678, 0.1689, 0.5399], ["N", 0.3355, 0.5017, 0.5389], ["N", 0.5016, 0.8368, 0.5399], ["N", 0.5015, 0.3356, 0.539], ["N", 0.666, 0.6679, 0.5397], ["N", 0.8317, 0.0028, 0.5416], ["N", 0.6697, 0.1675, 0.5401], ["N", 0.8358, 0.5041, 0.5395], ["N", 0.0009, 0.8389, 0.539], ["N", 0.0029, 0.3381, 0.5398], ["Ga", 0.1668, 0.667, 0.501], ["Ga", 0.3344, 0.0001, 0.5011], ["Ga", 0.1663, 0.1666, 0.5013], ["Ga", 0.3339, 0.5, 0.501], ["Ga", 0.5008, 0.8344, 0.5016], ["Ga", 0.5001, 0.3343, 0.5009], ["Ga", 0.6667, 0.667, 0.5016], ["Ga", 0.8327, 0.0001, 0.5023], ["Ga", 0.6671, 0.1659, 0.5016], ["Ga", 0.8341, 0.5014, 0.5012], ["Ga", 0.9997, 0.8341, 0.5013], ["Ga", 0.0001, 0.3337, 0.5015], ["N", 0.0, 0.5, 0.4885], ["N", 0.1667, 0.8333, 0.4885], ["N", 0.0, 0.0, 0.4885], ["N", 0.1667, 0.3333, 0.4885], ["N", 0.3333, 0.6667, 0.4885], ["N", 0.3333, 0.1667, 0.4885], ["N", 0.5, 0.5, 0.4885], ["N", 0.6667, 0.8333, 0.4885], ["N", 0.5, 0.0, 0.4885], ["N", 0.6667, 0.3333, 0.4885], ["N", 0.8333, 0.6667, 0.4885], ["N", 0.8333, 0.1667, 0.4885], ["Ga", 0.0, 0.5, 0.45], ["Ga", 0.1667, 0.8333, 0.45], ["Ga", 0.0, 0.0, 0.45], ["Ga", 0.1667, 0.3333, 0.45], ["Ga", 0.3333, 0.6667, 0.45], ["Ga", 0.3333, 0.1667, 0.45], ["Ga", 0.5, 0.5, 0.45], ["Ga", 0.6667, 0.8333, 0.45], ["Ga", 0.5, 0.0, 0.45], ["Ga", 0.6667, 0.3333, 0.45], ["Ga", 0.8333, 0.6667, 0.45], ["Ga", 0.8333, 0.1667, 0.45], ["N", 0.1667, 0.6667, 0.4374], ["N", 0.3333, 1.0, 0.4374], ["N", 0.1667, 0.1667, 0.4374], ["N", 0.3333, 0.5, 0.4374], ["N", 0.5, 0.8333, 0.4374], ["N", 0.5, 0.3333, 0.4374], ["N", 0.6667, 0.6667, 0.4374], ["N", 0.8333, 1.0, 0.4374], ["N", 0.6667, 0.1667, 0.4374], ["N", 0.8333, 0.5, 0.4374], ["N", 0.0, 0.8333, 0.4374], ["N", 1.0, 0.3333, 0.4374], ["Ga", 0.1667, 0.6667, 0.3989], ["Ga", 0.3333, 1.0, 0.3989], ["Ga", 0.1667, 0.1667, 0.3989], ["Ga", 0.3333, 0.5, 0.3989], ["Ga", 0.5, 0.8333, 0.3989], ["Ga", 0.5, 0.3333, 0.3989], ["Ga", 0.6667, 0.6667, 0.3989], ["Ga", 0.8333, 1.0, 0.3989], ["Ga", 0.6667, 0.1667, 0.3989], ["Ga", 0.8333, 0.5, 0.3989], ["Ga", 0.0, 0.8333, 0.3989], ["Ga", 1.0, 0.3333, 0.3989], ["N", 0.0, 0.5, 0.3863], ["N", 0.1667, 0.8333, 0.3863], ["N", 0.0, 0.0, 0.3863], ["N", 0.1667, 0.3333, 0.3863], ["N", 0.3333, 0.6667, 0.3863], ["N", 0.3333, 0.1667, 0.3863], ["N", 0.5, 0.5, 0.3863], ["N", 0.6667, 0.8333, 0.3863], ["N", 0.5, 0.0, 0.3863], ["N", 0.6667, 0.3333, 0.3863], ["N", 0.8333, 0.6667, 0.3863], ["N", 0.8333, 0.1667, 0.3863], ["Ga", 0.0, 0.5, 0.3477], ["Ga", 0.1667, 0.8333, 0.3477], ["Ga", 0.0, 0.0, 0.3477], ["Ga", 0.1667, 0.3333, 0.3477], ["Ga", 0.3333, 0.6667, 0.3477], ["Ga", 0.3333, 0.1667, 0.3477], ["Ga", 0.5, 0.5, 0.3477], ["Ga", 0.6667, 0.8333, 0.3477], ["Ga", 0.5, 0.0, 0.3477], ["Ga", 0.6667, 0.3333, 0.3477], ["Ga", 0.8333, 0.6667, 0.3477], ["Ga", 0.8333, 0.1667, 0.3477], ["N", 0.1667, 0.6667, 0.3352], ["N", 0.3333, 1.0, 0.3352], ["N", 0.1667, 0.1667, 0.3352], ["N", 0.3333, 0.5, 0.3352], ["N", 0.5, 0.8333, 0.3352], ["N", 0.5, 0.3333, 0.3352], ["N", 0.6667, 0.6667, 0.3352], ["N", 0.8333, 1.0, 0.3352], ["N", 0.6667, 0.1667, 0.3352], ["N", 0.8333, 0.5, 0.3352], ["N", 0.0, 0.8333, 0.3352], ["N", 1.0, 0.3333, 0.3352], ["H", 0.3333, 1.0, 0.3151], ["H", 0.1667, 0.1667, 0.3151], ["H", 0.3333, 0.5, 0.3151], ["H", 0.5, 0.8333, 0.3151], ["H", 0.6667, 0.6667, 0.3151], ["H", 0.6667, 0.1667, 0.3151], ["H", 0.8333, 0.5, 0.3151], ["H", 0.0, 0.8333, 0.3151], ["H", 1.0, 0.3333, 0.3151], ["Ga", 0.0018, 0.4958, 0.0061], ["Ga", 0.1689, 0.8289, 0.9991], ["Ga", 0.0022, 0.997, 0.9982], ["Ga", 0.1586, 0.3249, 0.9967], ["Ga", 0.3348, 0.6631, 0.9958], ["Ga", 0.33, 0.1601, 0.999], ["Ga", 0.4947, 0.4969, 0.9999], ["Ga", 0.6705, 0.8319, 0.9986], ["Ga", 0.5175, 0.0032, 0.0013], ["Ga", 0.6645, 0.3368, 0.0064], ["Ga", 0.8361, 0.6678, 0.9979], ["Ga", 0.815, 0.1547, 0.9992], ["N", 0.1693, 0.6635, 0.0122], ["N", 0.3417, 0.9958, 0.0115], ["N", 0.1664, 0.1632, 0.0121], ["N", 0.3266, 0.4947, 0.0114], ["N", 0.5031, 0.8299, 0.0116], ["N", 0.4934, 0.3299, 0.0131], ["N", 0.6668, 0.6629, 0.0124], ["N", 0.8359, 0.9982, 0.0117], ["N", 0.666, 0.1732, 0.0162], ["N", 0.8363, 0.5025, 0.0129], ["N", 0.0018, 0.8303, 0.0121], ["N", 0.9885, 0.3225, 0.012], ["Ga", 0.1697, 0.6686, 0.0511], ["Ga", 0.3339, 0.9998, 0.0505], ["Ga", 0.1662, 0.1664, 0.0503], ["Ga", 0.3318, 0.4993, 0.0498], ["Ga", 0.5003, 0.8317, 0.0505], ["Ga", 0.4967, 0.3328, 0.0517], ["Ga", 0.6667, 0.6663, 0.0505], ["Ga", 0.8341, 0.9991, 0.0502], ["Ga", 0.6668, 0.1663, 0.0535], ["Ga", 0.8341, 0.5024, 0.0522], ["Ga", 0.9998, 0.8334, 0.0504], ["Ga", 0.9993, 0.3298, 0.051], ["N", 0.0, 0.5, 0.0637], ["N", 0.1667, 0.8333, 0.0637], ["N", 0.0, 0.0, 0.0637], ["N", 0.1667, 0.3333, 0.0637], ["N", 0.3333, 0.6667, 0.0637], ["N", 0.3333, 0.1667, 0.0637], ["N", 0.5, 0.5, 0.0637], ["N", 0.6667, 0.8333, 0.0637], ["N", 0.5, 0.0, 0.0637], ["N", 0.6667, 0.3333, 0.0637], ["N", 0.8333, 0.6667, 0.0637], ["N", 0.8333, 0.1667, 0.0637], ["Ga", 0.0, 0.5, 0.1022], ["Ga", 0.1667, 0.8333, 0.1022], ["Ga", 0.0, 0.0, 0.1022], ["Ga", 0.1667, 0.3333, 0.1022], ["Ga", 0.3333, 0.6667, 0.1022], ["Ga", 0.3333, 0.1667, 0.1022], ["Ga", 0.5, 0.5, 0.1022], ["Ga", 0.6667, 0.8333, 0.1022], ["Ga", 0.5, 0.0, 0.1022], ["Ga", 0.6667, 0.3333, 0.1022], ["Ga", 0.8333, 0.6667, 0.1022], ["Ga", 0.8333, 0.1667, 0.1022], ["N", 0.1667, 0.6667, 0.1148], ["N", 0.3333, 1.0, 0.1148], ["N", 0.1667, 0.1667, 0.1148], ["N", 0.3333, 0.5, 0.1148], ["N", 0.5, 0.8333, 0.1148], ["N", 0.5, 0.3333, 0.1148], ["N", 0.6667, 0.6667, 0.1148], ["N", 0.8333, 1.0, 0.1148], ["N", 0.6667, 0.1667, 0.1148], ["N", 0.8333, 0.5, 0.1148], ["N", 0.0, 0.8333, 0.1148], ["N", 1.0, 0.3333, 0.1148], ["Ga", 0.1667, 0.6667, 0.1533], ["Ga", 0.3333, 1.0, 0.1533], ["Ga", 0.1667, 0.1667, 0.1533], ["Ga", 0.3333, 0.5, 0.1533], ["Ga", 0.5, 0.8333, 0.1533], ["Ga", 0.5, 0.3333, 0.1533], ["Ga", 0.6667, 0.6667, 0.1533], ["Ga", 0.8333, 1.0, 0.1533], ["Ga", 0.6667, 0.1667, 0.1533], ["Ga", 0.8333, 0.5, 0.1533], ["Ga", 0.0, 0.8333, 0.1533], ["Ga", 1.0, 0.3333, 0.1533], ["N", 0.0, 0.5, 0.1659], ["N", 0.1667, 0.8333, 0.1659], ["N", 0.0, 0.0, 0.1659], ["N", 0.1667, 0.3333, 0.1659], ["N", 0.3333, 0.6667, 0.1659], ["N", 0.3333, 0.1667, 0.1659], ["N", 0.5, 0.5, 0.1659], ["N", 0.6667, 0.8333, 0.1659], ["N", 0.5, 0.0, 0.1659], ["N", 0.6667, 0.3333, 0.1659], ["N", 0.8333, 0.6667, 0.1659], ["N", 0.8333, 0.1667, 0.1659], ["Ga", 0.0, 0.5, 0.2045], ["Ga", 0.1667, 0.8333, 0.2045], ["Ga", 0.0, 0.0, 0.2045], ["Ga", 0.1667, 0.3333, 0.2045], ["Ga", 0.3333, 0.6667, 0.2045], ["Ga", 0.3333, 0.1667, 0.2045], ["Ga", 0.5, 0.5, 0.2045], ["Ga", 0.6667, 0.8333, 0.2045], ["Ga", 0.5, 0.0, 0.2045], ["Ga", 0.6667, 0.3333, 0.2045], ["Ga", 0.8333, 0.6667, 0.2045], ["Ga", 0.8333, 0.1667, 0.2045], ["N", 0.1667, 0.6667, 0.2171], ["N", 0.3333, 1.0, 0.2171], ["N", 0.1667, 0.1667, 0.2171], ["N", 0.3333, 0.5, 0.2171], ["N", 0.5, 0.8333, 0.2171], ["N", 0.5, 0.3333, 0.2171], ["N", 0.6667, 0.6667, 0.2171], ["N", 0.8333, 1.0, 0.2171], ["N", 0.6667, 0.1667, 0.2171], ["N", 0.8333, 0.5, 0.2171], ["N", 0.0, 0.8333, 0.2171], ["N", 1.0, 0.3333, 0.2171], ["H", 0.3333, 1.0, 0.2371], ["H", 0.1667, 0.1667, 0.2371], ["H", 0.3333, 0.5, 0.2371], ["H", 0.5, 0.8333, 0.2371], ["H", 0.6667, 0.6667, 0.2371], ["H", 0.6667, 0.1667, 0.2371], ["H", 0.8333, 0.5, 0.2371], ["H", 0.0, 0.8333, 0.2371], ["H", 1.0, 0.3333, 0.2371], ["O", 0.8726, 0.9757, 0.7282], ["Ti", 0.514, 0.1347, 0.6645], ["Ti", 0.2508, 0.7629, 0.8164], ["Ba", 0.2865, 0.4738, 0.9294], ["Ba", 0.5693, 0.4916, 0.672], ["Ba", 0.0283, 0.2065, 0.8551], ["O", 0.1591, 0.8256, 0.9634], ["Ba", 0.2323, 0.8147, 0.6993], ["O", 0.9132, 0.3321, 0.9128], ["O", 0.2882, 0.4442, 0.8759], ["O", 0.2947, 0.3591, 0.6682], ["Ba", 0.2068, 0.0161, 0.782], ["Ti", 0.7129, 0.9167, 0.8632], ["O", 0.7688, 0.0345, 0.8351], ["O", 0.3274, 0.9439, 0.8278], ["O", 0.7761, 0.7602, 0.6723], ["O", 0.243, 0.7464, 0.7817], ["N", 0.4272, 0.6322, 0.6382], ["O", 0.4875, 0.4993, 0.5888], ["O", 0.018, 0.9905, 0.9623], ["Ba", 0.1052, 0.1601, 0.7069], ["O", 0.3272, 0.1346, 0.9631], ["O", 0.7965, 0.4413, 0.8158], ["O", 0.3567, 0.9646, 0.6609], ["O", 0.2314, 0.2102, 0.7516], ["N", 0.1973, 0.5633, 0.6835], ["O", 0.3558, 0.1709, 0.5871], ["O", 0.097, 0.1249, 0.8137], ["O", 0.7146, 0.1349, 0.7403], ["O", 0.5049, 0.0202, 0.5906], ["Ba", 0.7652, 0.0054, 0.624], ["N", 0.8496, 0.69, 0.5894], ["O", 0.6336, 0.8097, 0.5902], ["Ba", 0.5262, 0.8546, 0.9272], ["O", 0.3451, 0.6754, 0.961], ["O", 0.0128, 0.5079, 0.589], ["Ba", 0.9559, 0.5833, 0.7787], ["O", 0.9815, 0.0357, 0.6553], ["N", 0.5929, 0.1225, 0.9108], ["O", 0.505, 0.4923, 0.9639], ["Ti", 0.2372, 0.5661, 0.8656], ["O", 0.816, 0.635, 0.9622], ["O", 0.6047, 0.9421, 0.7819], ["Ba", 0.2634, 0.7734, 0.6241], ["Ti", 0.9558, 0.8671, 0.6648], ["Ti", 0.265, 0.4956, 0.6565], ["O", 0.1744, 0.9559, 0.9145], ["O", 0.7548, 0.3043, 0.861], ["Ti", 0.0027, 0.8407, 0.6006], ["O", 0.7117, 0.4194, 0.9123], ["Ti", 0.5442, 0.0045, 0.755], ["O", 0.9286, 0.8132, 0.7814], ["O", 0.5473, 0.8785, 0.877], ["O", 0.0514, 0.8906, 0.6953], ["O", 0.9313, 0.2997, 0.7011], ["Ba", 0.8292, 0.7325, 0.7264], ["O", 0.6603, 0.1073, 0.6587], ["O", 0.0194, 0.8039, 0.6358], ["Ba", 0.897, 0.1132, 0.934], ["O", 0.8103, 0.4433, 0.7377], ["Ti", 0.8621, 0.3148, 0.734], ["Ba", 0.99, 0.6189, 0.9148], ["O", 0.1608, 0.8464, 0.5868], ["Ba", 0.9569, 0.8334, 0.8338], ["Ba", 0.6347, 0.1574, 0.8176], ["Ti", 0.0319, 0.3663, 0.603], ["Ba", 0.5117, 0.3436, 0.7435], ["Ba", 0.2002, 0.3563, 0.7862], ["O", 0.6903, 0.0829, 0.9713], ["O", 0.245, 0.6679, 0.8948], ["Ba", 0.2119, 0.1938, 0.6257], ["O", 0.4626, 0.8782, 0.7279], ["O", 0.4739, 0.1062, 0.7689], ["Ba", 0.6278, 0.5279, 0.8744], ["O", 0.7034, 0.7559, 0.8494], ["O", 0.0047, 0.005, 0.5901], ["Ti", 0.1687, 0.9796, 0.9481], ["O", 0.115, 0.3083, 0.9626], ["O", 0.6085, 0.6488, 0.9174], ["N", 0.0701, 0.3999, 0.6397], ["O", 0.3289, 0.6677, 0.8344], ["Ba", 0.5538, 0.7174, 0.8062], ["O", 0.5108, 0.2432, 0.6353], ["O", 0.4442, 0.5263, 0.7747], ["Ti", 0.9057, 0.4956, 0.846], ["Ba", 0.7012, 0.9789, 0.6978], ["Ti", 0.4773, 0.645, 0.6029], ["Ba", 0.3575, 0.9432, 0.8787], ["Ti", 0.0083, 0.4417, 0.6748], ["O", 0.516, 0.2308, 0.693], ["Ba", 0.8192, 0.5063, 0.6224], ["O", 0.3377, 0.6628, 0.587], ["O", 0.5641, 0.567, 0.7162], ["O", 0.0678, 0.6709, 0.8255], ["Ti", 0.5093, 0.1814, 0.6014], ["Ti", 0.6605, 0.6444, 0.9496], ["O", 0.1661, 0.3398, 0.5884], ["Ba", 0.5919, 0.246, 0.9483], ["O", 0.8548, 0.0059, 0.8867], ["O", 0.0571, 0.4531, 0.8548], ["N", 0.8869, 0.6114, 0.8678], ["O", 0.6596, 0.3247, 0.5867], ["Ba", 0.8807, 0.0325, 0.7753], ["O", 0.9887, 0.3498, 0.7593], ["O", 0.8688, 0.2083, 0.5909], ["Ba", 0.3815, 0.6074, 0.7328], ["O", 0.9275, 0.5409, 0.6703], ["O", 0.6793, 0.809, 0.963], ["Ti", 0.7478, 0.2894, 0.8968]]}, "definitions": "The barrier for holes is the channel's valence edge less the insulator's, and that for electrons is the insulator's conduction edge less the channel's. By our own rule, the glass's valence edge passes over one filled level for every 20 anions, which in oxides usually puts it 0.2 to 0.7 eV under the highest, and with nitrogen can put it further. Its conduction edge passes over up to as many empty levels that are spread over fewer than ten atoms.", "run_times": ["r²SCAN and HSE06 on the channel's crystal (4 atoms): 11 s on 16 vCPUs (Intel Xeon).", "melt, quench and vibrations of the glass with PET-MAD, 6 runs (98 atoms): 744 to 1,005 s each on 4 vCPUs (Intel Xeon).", "r²SCAN relaxation of the glass in the DFT code, 6 runs (98 atoms): 299 to 1,301 s each on 16 vCPUs (AMD EPYC, Intel Xeon).", "levels of the glass in the DFT code, once with HSE06 and twice with dielectric-dependent PBE0, 6 runs (98 atoms): 352 to 414 s each on 16 vCPUs (AMD EPYC).", "melt and quench of the insulator on the channel with PET-MAD, 10 runs (277 atoms): 538 to 1,816 s each on 16 vCPUs (AMD EPYC, Intel Xeon).", "r²SCAN relaxation of the stack in the DFT code, 10 runs (367 atoms): 672 to 2,663 s each on 16 vCPUs (AMD EPYC, Intel Xeon)."]}